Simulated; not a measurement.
{"material": "amorphous Ge₄₀Te₃₇Se₂₃", "nominal_atomic_percent": {"Ge": 40.0, "Se": 23.0, "Te": 37.0}, "how_its_cells_were_made": "A learned potential (a NEP) cooled 6 melts of about 100 atoms (starting temperature 1200 K) at 0.7 K/ps, under 0.3 GPa, and another, PET-MAD, annealed them. VASP, in r²SCAN+rVV10 without spin, then relaxed each glass's atoms and volume at 0 K. The melts were cooled under a load, which was chosen to bring six trial glasses near their measured densities. So fast a quench leaves more disorder than a real glass has, and the composition may really crystallise or unmix.", "cell": "Number 2 of 6. One cell's values scatter about the glass's.", "atoms_in_the_cell": {"Ge": 40, "Se": 23, "Te": 37}, "structure": {"method": "A learned potential's quench, last relaxed in r²SCAN+rVV10 by our DFT code.", "cubic_cell_side_angstrom": 14.607, "positions_angstrom": {"Ge": [[14.5, 6.06, 8.27], [0.24, 14.16, 6.74], [10.04, 2.28, 2.41], [6.32, 2.11, 0.69], [9.32, 6.05, 3.6], [13.2, 11.17, 6.98], [5.43, 1.59, 11.23], [8.06, 9.15, 5.03], [10.07, 6.67, 7.07], [7.32, 13.73, 5.46], [2.46, 6.7, 5.75], [2.24, 5.12, 2.11], [1.97, 9.93, 5.67], [7.0, 4.3, 5.24], [13.9, 2.15, 2.99], [10.11, 4.76, 9.05], [8.25, 13.26, 1.74], [12.93, 2.88, 6.83], [0.37, 7.28, 14.09], [10.56, 9.26, 11.46], [9.36, 4.11, 13.62], [7.6, 10.07, 8.25], [5.13, 12.45, 13.29], [0.74, 10.02, 1.45], [7.07, 8.55, 11.47], [12.69, 12.96, 3.6], [3.85, 7.41, 12.66], [4.64, 5.12, 13.46], [0.94, 10.79, 7.74], [0.42, 13.6, 4.28], [3.17, 9.84, 13.23], [0.86, 4.05, 13.29], [5.52, 1.38, 7.55], [12.0, 5.0, 10.72], [13.35, 12.36, 11.34], [11.53, 10.18, 1.83], [8.12, 10.28, 14.53], [5.92, 0.58, 4.15], [13.0, 1.35, 10.86], [13.73, 8.2, 9.26]], "Se": [[0.73, 9.73, 13.39], [6.73, 2.72, 3.41], [7.58, 0.15, 7.56], [12.59, 13.45, 7.29], [3.95, 8.58, 5.84], [4.22, 0.66, 9.4], [3.02, 3.75, 0.19], [14.11, 4.31, 9.83], [5.89, 11.75, 5.47], [13.16, 10.72, 4.65], [5.59, 11.3, 7.74], [9.04, 7.28, 11.09], [7.83, 10.8, 2.19], [7.74, 10.67, 10.57], [6.47, 8.74, 13.77], [2.24, 5.76, 7.95], [5.14, 7.59, 10.56], [1.35, 0.96, 3.16], [3.94, 11.35, 11.51], [5.8, 14.02, 2.1], [9.44, 4.55, 5.53], [1.14, 9.41, 9.65], [12.33, 1.8, 4.78]], "Te": [[0.6, 1.96, 7.62], [10.56, 8.16, 4.43], [5.97, 4.0, 7.65], [1.76, 6.24, 11.64], [2.41, 11.89, 4.0], [7.38, 7.58, 7.35], [9.35, 11.14, 6.69], [11.45, 12.79, 13.2], [0.34, 7.98, 5.0], [3.35, 4.6, 4.43], [14.29, 4.65, 2.27], [10.86, 2.29, 8.35], [6.79, 4.92, 0.19], [8.87, 1.54, 14.53], [9.5, 13.67, 4.16], [13.07, 5.41, 6.19], [2.59, 7.53, 1.28], [8.22, 4.14, 10.91], [12.25, 1.18, 1.24], [6.69, 6.46, 3.75], [4.6, 0.45, 13.46], [12.73, 7.46, 11.66], [13.34, 8.17, 1.71], [4.3, 3.93, 11.1], [3.83, 0.97, 5.63], [7.99, 1.38, 10.78], [11.12, 13.8, 10.61], [11.61, 9.47, 8.2], [1.83, 13.05, 8.49], [14.3, 14.57, 12.84], [7.76, 12.55, 13.22], [1.55, 1.86, 11.74], [12.03, 3.26, 12.67], [10.34, 8.96, 14.28], [3.9, 11.29, 0.69], [13.54, 12.08, 1.16], [10.66, 4.94, 1.71]]}}, "density": {"method": "The volume that VASP's r²SCAN+rVV10 gave after the learned potential's quench.", "known_error": "It was about 4% under the measured density in 32 chalcogenide glasses and films.", "g_per_cm3": 5.03}, "thermal_conductivity": {"method": "Calculated by the harmonic theory of Allen and Feldman, in r²SCAN+rVV10 without spin, by our plane-wave PAW DFT code. That relaxed the cell's atoms again at its volume, to 0.003 eV/Å, and found its force constants by perturbation theory, at 300 eV and Γ. They were interpolated to 4×4×4 wavevectors, with the long-ranged forces of the Born charges. A mode's diffusivity sums its couplings to the others by the heat flux, and we gave that sum's delta function a Gaussian's standard deviation of 0.34 meV, which is four spacings of the lower half of the modes. The modes have Bose–Einstein statistics, and the structure is frozen at every temperature. Anharmonicity, the long free paths of sound waves, any electrons' heat and a film's interfaces are left out.", "known_error": "It usually reads low, and it failed its check on changes. For about 35 chalcogenide glasses and films at room temperature, it gave a median of about 0.75 of the measured value, and 0.6 to 1.15 for eight in ten. Most bulk selenides read about 0.7, as did Ge₂Sb₂Te₅, the best-measured film, while one laboratory's films and two Te-rich glasses mostly read high. It followed the changes among bulk Ge–Ga–Se glasses, but among like tellurides it did worse than assuming none. Other temperatures are unchecked, and many such glasses soften or crystallise below 600 K.", "at_300_k_w_per_m_k": 0.143, "along_x_y_and_z_at_300_k_w_per_m_k": [0.122, 0.163, 0.144], "by_temperature_w_per_m_k": {"100 K": 0.132, "150 K": 0.138, "200 K": 0.141, "250 K": 0.142, "300 K": 0.143, "400 K": 0.144, "500 K": 0.144, "600 K": 0.144}}, "dielectric_response": {"method": "Perturbation theory in r²SCAN+rVV10 by our DFT code, on one shifted k-point, with the ions' part from the harmonic modes at Γ. One soft mode can dominate that part in a cell.", "known_error": "These weren't checked against measurements, and defect levels in a quenched cell's gap can inflate them. In 99 chalcogenide cells the electronic constant was a median 6% above that of a method in VASP, and the static one 9%. In this cell, the program warned that the k-points may be too few for this response.", "electronic_dielectric_constant": 12.8, "static_dielectric_constant": 20.9, "mean_born_charges_e": {"Ge": 2.16, "Se": -1.73, "Te": -1.26}}, "run_times": ["r²SCAN+rVV10 relaxation, perturbation theory with a field and Allen–Feldman sums in our DFT code (100 atoms): 1,229 s on 16 vCPUs (AMD EPYC)."]}